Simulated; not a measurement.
{"formula": "Cs2AgPuCl6", "space_group": "Fm-3m", "property": "effective masses", "method": {"name": "r²SCAN+rVV10 without spin–orbit coupling or phonons, as the bare bands' conductivity masses, averaged over each edge's carriers at 300 K", "program": "The DFT code and BoltzTraP2 26.3.1"}, "notes": ["The distance to the next band is the least at one k-point, among the states within 0.1 eV of the edge.", "The masses are averaged over magnetic domains.", "A density-of-states mass is that of one band with both spins which would hold as many carriers.", "The moments are held in their order, which a real crystal may have lost at 300 K. Another order, even of nearly the same energy, can halve or double a heavy mass.", "Values are capped at 50 mₑ. A heavier mass is only rough, and the interpolation's noise can make it far too light.", "In reality an actinide's 5f bands are much changed by spin–orbit coupling and by correlation, which are left out, so the figures for any edge that is made of them are only a rough guide.", "The remaining notes are on the crystal's structure and ground state.", "A partly filled 5f shell has several states in r²SCAN, and a calculation can end in one that is up to 0.1 eV per atom above the lowest, with another gap and another ranking of the magnetic orders.", "r²SCAN puts the filled 5f levels of plutonium too high and the empty ones too low, so the real gap may be much wider than r²SCAN's, as it was by 1.5 to 2 eV in our tests of three dioxides.", "With spin–orbit coupling a gap in r²SCAN+rVV10 is usually too narrow, so it needn't be nearer the real one than the gap without.", "r²SCAN+rVV10 can choose the wrong magnetic order, or give one to a crystal that really has none."], "caution": "Some of these results are doubtful; see the notes after them.", "structure": {"cell": {"a": 10.76}, "sites": [["Cs", "8c", 0.25, 0.25, 0.25], ["Ag", "4a", 0, 0, 0], ["Pu", "4b", 0.5, 0.5, 0.5], ["Cl", "24e", 0.2497, 0, 0]], "relaxed_in": "r²SCAN+rVV10", "starting_structure": "a calculated one from the Open Quantum Materials Database"}, "values": {"electron_mass_mₑ": 7.3, "electron_density_of_states_mass_mₑ": 5.7, "effective_density_of_conduction_states_at_300_K_per_cm3": 3.4e+20, "conduction_bottom_at": "L", "distance_to_the_next_conduction_band_of_its_spin_eV": 0.04, "distance_to_the_conduction_bottom_of_the_other_spin_eV": 1.62, "hole_mass_mₑ": "over 50", "hole_density_of_states_mass_mₑ": 25, "effective_density_of_valence_states_at_300_K_per_cm3": 3.2e+21, "valence_top_at": "L", "distance_to_the_next_valence_band_of_its_spin_eV": 0.04, "distance_to_the_valence_top_of_the_other_spin_eV": 1.21}, "ground_state": {"method": "r²SCAN+rVV10", "program": "dft", "energy_above_hull_meV_per_atom": 1, "magnetic_order": "ferromagnetic", "kind_of_order_is_decided_in_this_method": false}, "notes_on_the_results": {"notes": ["The valence band comes within 0.02 eV of its top at L too.", "Holes, whose edge lies at L: 500 mₑ in all directions. Their band comes within 0.02 eV of that edge at L, where the gap counts as direct. Their density-of-states mass, that of one band with both spins which would hold as many carriers as all their valleys do, is 25.2 mₑ. At the edge's own wavevector, the next band of its spin lies 0.07 eV lower. Among the states within 0.1 eV of the edge, that vertical distance falls to about 0.04 eV. The other spin's edge lies about 1.21 eV lower.", "The gap of these bands, 1.06 eV, is well under HSE06's, 3.14, so their edges may be other states than the real ones, or have other shapes.", "The remaining notes are on the crystal's structure and ground state.", "The ground state's moments on plutonium are the spins alone, without the orbital moments that spin–orbit coupling brings. The real moments on plutonium, and their order, may be quite different, or they may vanish.", "The magnetic order is undecided, since the lowest states are too close to rank with confidence.", "A distortion to a lower symmetry strains the crystal by up to 0.7% and shifts atoms by up to 0.02 Å, which is averaged out in the structure that is given."], "on_the_method": {"known_error": "We have no test on magnets or on bands as narrow as its electrons' and holes', whose masses depend strongly on the functional, and whose real carriers often hop as small polarons."}}, "run_times": {"this_property": ["r²SCAN+rVV10 single point with band energies, 6 runs (10 atoms, 5×5×5 k-mesh, spin-polarised): from 38 s (bands at 40 k-points) to 3.0 min (bands at 320 k-points) on 16 vCPUs (Intel Xeon), summing to 8.5 min.", "BoltzTraP2, band interpolation and Boltzmann transport (10 atoms, 6 bands, 354 irreducible k-points): 6 s on 4 vCPUs (Intel Xeon).", "Together these used 2.3 vCPU-hours."]}}